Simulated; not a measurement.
{"formula": "Fr2LiAlP2", "space_group": "Ibam", "property": "spin–orbit splittings at the band edges", "method": {"name": "r²SCAN with spin–orbit coupling", "program": "dft", "known_error": "In our tests on 11 semiconductors with no atom heavier than tellurium, r²SCAN's split-off energies were typically 5% under the measured ones (in Carrier and Wei, arXiv:cond-mat/0403409), while its gaps are usually too narrow, and its spin splittings have had only one test against measurement (Sakano et al., arXiv:1205.3005)."}, "notes": ["The bands, and so the gap, were made self-consistent with spin–orbit coupling, with no atom moved.", "The crystal has an inversion, which with time reversal keeps every level twofold, so no band's spins are split.", "Coordinates of k are in the reciprocal axes of the conventional cell.", "The remaining notes are on the crystal's structure and ground state.", "Nearly all the compounds of Fr from which the hull is built are copies of like elements' compounds, so a missing competing phase is likelier than usual.", "The gap in r²SCAN+rVV10 is typically 20 to 30% too narrow, by our tests."], "caution": "Some of these results are doubtful; see the notes after them.", "values": {"r²SCAN_gap_without_the_coupling_eV": 1.85, "r²SCAN_gap_with_the_coupling_eV": 1.85, "valence_top_at": "near k = (0.43, 0.01, 0)", "conduction_bottom_at": "Γ", "valence_spin_splitting_meV": 0, "valence_spin_splitting_coefficient_α_eV_Å": 0, "conduction_spin_splitting_meV": 0, "conduction_spin_splitting_coefficient_α_eV_Å": 0}, "structure": {"cell": {"a": 6.263, "b": 17.521, "c": 6.166}, "sites": [["Fr", "8j", 0.2285, 0.1709, 0], ["Li", "4a", 0, 0, 0.25], ["Al", "4b", 0.5, 0, 0.25], ["P", "8j", 0.2192, 0.4276, 0]], "relaxed_in": "r²SCAN+rVV10", "starting_structure": "a guess, made by putting other elements into another crystal's structure, with its cell estimated from like compounds, by learned potentials and a fit to DFT's volumes"}, "ground_state": {"method": "r²SCAN+rVV10", "program": "dft", "energy_above_hull_meV_per_atom": 0, "magnetic_order": "none"}, "notes_on_the_results": {"notes": ["Without the coupling, the conduction edge at Γ has three levels within 211 meV. With it, the second pair of levels there lies 123 meV higher than the first, and the third 221 meV higher. The closest fit to one threefold level has a split-off energy of 61 meV. That doesn't count as a value, since unrelated levels can fit an energy so far under their spread by chance.", "Without the coupling, the valence edge isn't a threefold level that lies clear of the other bands, so it gets no split-off energy."]}, "run_times": {"this_property": ["r²SCAN single point, 2 runs (12 atoms): 12 s (32 k-points) and 20 s (120 k-points) on 4 vCPUs (Intel Xeon).", "r²SCAN single point with band energies (12 atoms, 32 k-points, bands at 61 k-points): 10 s on 16 vCPUs (Intel Xeon).", "r²SCAN single point with band energies, 2 runs (12 atoms, 32 k-points): 14 s (bands at 11 k-points) and 15 s (bands at 15 k-points) on 4 vCPUs (Intel Xeon).", "r²SCAN+SOC single point with band energies (12 atoms, 32 k-points, with a search for the band edges over many further k-points): 4.2 min on 16 vCPUs (Intel Xeon).", "Together these used 73 vCPU-minutes."]}}